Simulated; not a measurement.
{"series": "Loss of H from AlHₙMe₃₋ₙ as a radical, in the gas", "what_changes": "the number of H ligands, n", "about": "These values are gathered from the members' own records, and the series may have further members that aren't given here. A pair of members is compared in the methods that have both. The methods disagree on it if two put it in opposite orders, each by more than any stated margin, and it's otherwise too close to tell if one is within that margin. Signs are counted likewise. A percentage is null where the mean size is within the margin. Agreement between methods doesn't show that they're right.", "quantities": [{"quantity": "the reaction's enthalpy at 298 K, in kJ/mol", "methods_and_checks": ["Single points, in Gaussian bases, on PBE0-D3(BJ) structures, with shared vibrational and spin–orbit terms. CCSD(T) is in a triple-zeta basis, with MP2's correction to quadruple zeta. A member may never have been made. The check that follows covers only the members that are marked as within it. On 36 measured main-group bond enthalpies (nearly all to H, halogens or alkyls, and none of them to Ga or In), ωB97M-V is off by a mean of 10 kJ/mol (3.1%), and passes the marks that were set beforehand."], "members": [{"member": "AlHMe2", "ωB97M-V": 362.8, "PBE0-D3(BJ)": 335.1, "r²SCAN-D4": 339.4, "ωB97M(2)": 358.3, "CCSD(T)": 357.2}, {"member": "AlH2Me", "ωB97M-V": 361.4, "PBE0-D3(BJ)": 334.2, "r²SCAN-D4": 338.2, "ωB97M(2)": 357.4, "CCSD(T)": 356.1}, {"member": "AlH3", "ωB97M-V": 359.7, "PBE0-D3(BJ)": 333.3, "r²SCAN-D4": 337.1, "ωB97M(2)": 356.1, "CCSD(T)": 354.6}], "agreement": {"margin": 4.0, "all methods": {"on_each_member's_sign": {"agree": 3, "disagree": 0}, "on_each_pair's_order": {"agree": 0, "disagree": 0, "too_close_to_tell": 3}}, "PBE0-D3(BJ) against ωB97M-V": {"on_each_member's_sign": {"agree": 3, "disagree": 0}, "on_each_pair's_order": {"agree": 0, "disagree": 0, "too_close_to_tell": 3}, "mean_difference": -27.1, "mean_absolute_difference_as_percent_of_the_mean_size": 7.5, "mean_absolute_difference_in_changes_between_members_as_percent_of_their_mean_size": null}, "r²SCAN-D4 against ωB97M-V": {"on_each_member's_sign": {"agree": 3, "disagree": 0}, "on_each_pair's_order": {"agree": 0, "disagree": 0, "too_close_to_tell": 3}, "mean_difference": -23.1, "mean_absolute_difference_as_percent_of_the_mean_size": 6.4, "mean_absolute_difference_in_changes_between_members_as_percent_of_their_mean_size": null}, "ωB97M(2) against ωB97M-V": {"on_each_member's_sign": {"agree": 3, "disagree": 0}, "on_each_pair's_order": {"agree": 0, "disagree": 0, "too_close_to_tell": 3}, "mean_difference": -4.03, "mean_absolute_difference_as_percent_of_the_mean_size": 1.1, "mean_absolute_difference_in_changes_between_members_as_percent_of_their_mean_size": null}, "CCSD(T) against ωB97M-V": {"on_each_member's_sign": {"agree": 3, "disagree": 0}, "on_each_pair's_order": {"agree": 0, "disagree": 0, "too_close_to_tell": 3}, "mean_difference": -5.33, "mean_absolute_difference_as_percent_of_the_mean_size": 1.5, "mean_absolute_difference_in_changes_between_members_as_percent_of_their_mean_size": null}}}, {"quantity": "the length of the bond that breaks, in Å", "methods_and_checks": ["Relaxed in PBE0-D3(BJ), in the DFT code. On 33 measured gas-phase bond lengths, PBE0-D3(BJ) is off by a mean of 0.009 Å (0.5%), and passes the marks that were set beforehand."], "members": [{"member": "AlHMe2", "PBE0-D3(BJ)": 1.593}, {"member": "AlH2Me", "PBE0-D3(BJ)": 1.589}, {"member": "AlH3", "PBE0-D3(BJ)": 1.584}]}]}